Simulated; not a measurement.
{"formula": "UPdSn", "space_group": "P6_3/mmc", "property": "relaxed structure and formation energy", "method": {"name": "r²SCAN", "program": "dft", "known_error": "On compounds of Pa to Cm in our tests, with or without rVV10, it missed over 50 measured formation enthalpies by 0.07 to 0.08 eV per atom and 147 volumes by 2.2% on average."}, "notes": ["A learned potential took the relaxation's first steps, and DFT finished it. No distortion of lower symmetry was looked for, except any that an order of spins or orbitals brings, so the crystal may be unstable against one.", "The values with spin–orbit coupling rest on a further run, with no atom moved and the spins started along c. All the others leave it out. With Pa to Cm we haven't tested the coupling's effect on the formation energy, which can differ much between functionals.", "The hull is built from a list of measured and predicted phases of these elements, in the same method. Most of those were relaxed by a learned potential and then loosely by DFT, which in a few left the potential's cell as it was.", "In our tests the cohesive energies of 22 transition metals missed by 0.4 eV per atom on average, and a compound carries its elements' errors in proportion.", "In our tests the cohesive energies of Th to Cm missed by up to 1 eV per atom.", "The states at the Fermi level are averaged over about 0.1 eV.", "The relaxed crystal is itself among the listed phases, one from the Materials Project.", "r²SCAN puts grey tin, the reference for Sn, about 0.1 eV per atom too far below white tin, the metal (against the real difference in Mehl et al., arXiv:2010.07168). So a metal's formation energy can be about 0.1 eV too high for each Sn atom, as our fit to measured intermetallics also finds, with a wide scatter. That changes its energy above the hull only where elemental Sn is a competing phase.", "A partly filled 5f shell has several states in r²SCAN, and a calculation can end in one that is up to 0.1 eV per atom above the lowest, with another gap and another ranking of the magnetic orders. In our tests, r²SCAN's volumes for metals with moments on uranium ran from 4% too small to 7% too large.", "The moments on uranium are the spins alone, without the orbital moment, which opposes the spin and is usually as large or larger. The real moments on uranium, and their order, may be quite different, and in many such metals they vanish.", "Uranium has no stable isotope, so this crystal is radioactive.", "DFT can miss strong correlation in the 5f bands of uranium, so the real states at the Fermi level may be quite different.", "r²SCAN can give a metal moments that are too large, or that the real one lacks, and can choose the wrong order."], "values": {"formation_energy_eV_per_atom": -0.554, "energy_above_hull_meV_per_atom": 0, "cohesive_energy_eV_per_atom": 4.83, "band_gap_eV": 0.0, "states_at_fermi_level_per_eV_per_atom": 0.46, "unenhanced_sommerfeld_coefficient_mJ_per_K2_per_mol_of_atoms": 1.08, "density_g_per_cm3": 12.26, "volume_Å3_per_atom": 20.91, "magnetic_order": "antiferromagnetic", "kind_of_order_is_decided_in_this_method": true, "net_moment_μB_per_formula_unit": 0.0, "formation_energy_with_spin_orbit_eV_per_atom": -0.537, "band_gap_with_spin_orbit_eV": 0.0, "states_at_fermi_level_with_spin_orbit_per_eV_per_atom": 0.51, "dimensions_of_bonding": 3, "is_polar": false, "nearest_neighbours_Å": {"Pd–Sn": 2.86, "U–U": 2.96}, "neighbours": {"U": "2 U at 2.96 Å, 6 Pd at 3.22 Å and 6 Sn at 3.22 Å", "Pd": "5 Sn (3 at 2.86 and 2 at 2.96 Å) and 6 U at 3.22 Å", "Sn": "5 Pd (3 at 2.86 and 2 at 2.96 Å) and 6 U at 3.22 Å"}, "lowest_mixture_of_other_formulas": [{"formula": "U3Pd3Sn4", "space_group": "I-43d", "share_of_atoms": 0.667, "formation_energy_eV_per_atom": -0.479, "structure_is_by_analogy": true}, {"formula": "U2Pd2Sn", "space_group": "P4/mbm", "share_of_atoms": 0.333, "formation_energy_eV_per_atom": -0.506, "structure_is_from": "the Materials Project"}], "energy_above_that_mixture_meV_per_atom": -66}, "measured": ["Measured: Sommerfeld coefficient 1.43 mJ/(K²·mol of atoms) (CaIn2 type, low-temperature C/T, lowest T or extrapolated to 0 K).", "Measured: Sommerfeld coefficient 1.43 mJ/(K²·mol of atoms) (CaIn2 type).", "Measured: band gap 0 eV (CaIn2 type, a metal, no gap)."], "structure": {"cell": {"a": 4.948, "c": 5.916}, "sites": [["U", "2a", 0, 0, 0], ["Pd", "2c", "1/3", "2/3", 0.25], ["Sn", "2d", "1/3", "2/3", 0.75]], "relaxed_in": "r²SCAN", "before_relaxation": {"source": "a calculated one from the Materials Project", "space_group": "P6_3/mmc", "cell": {"a": 4.957, "c": 5.908}, "sites": [["U", "2a", 0, 0, 0], ["Pd", "2c", "1/3", "2/3", 0.25], ["Sn", "2d", "1/3", "2/3", 0.75]]}}, "notes_on_the_results": {"notes": ["The formation energy is relative to α-U, fcc Pd (ferromagnetic in r²SCAN, unlike the real metal; the moments lower it by about 10 meV per atom) and grey Sn.", "Another structure of this formula, one built by analogy in space group P-62m, lies 4 meV per atom above the crystal, which counts as a tie, and its volume is about 8% larger."]}, "run_times": {"relaxation_and_ground_state": ["r²SCAN single point, 7 runs: from 11 s (6 atoms, 100 k-points, spin-polarised) to 97 s (12 atoms, 256 k-points, spin-polarised, light settings) on 4 vCPUs (AMD EPYC), summing to 5.5 min.", "r²SCAN single point, 6 runs (spin-polarised): from 25 s (12 atoms, 224 k-points, light settings) to 66 s (24 atoms, 112 k-points, light settings) on 16 vCPUs (AMD EPYC), summing to 4.4 min.", "r²SCAN relaxation, 3 runs (spin-polarised): from 53 s (6 atoms, 448 k-points, 6 steps) to 3.3 min (12 atoms, 180 k-points, 10 steps) on 16 vCPUs (AMD EPYC), summing to 5.3 min.", "r²SCAN single point with band energies (12 atoms, 336 k-points, bands at 176 k-points, spin-polarised): 63 s on 16 vCPUs (AMD EPYC).", "r²SCAN single point with density of states (12 atoms, 90 k-points, 720-point k-mesh for the density of states, spin-polarised): 31 s on 16 vCPUs (AMD EPYC).", "r²SCAN+SOC single point with density of states (12 atoms, 90 k-points, 720-point k-mesh for the density of states): 6.8 min on 16 vCPUs (AMD EPYC).", "Together these used 5.2 vCPU-hours."]}}